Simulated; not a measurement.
{"formula": "Ta3Mo", "space_group": "Immm", "property": "optical response and colour of a metal", "method": {"name": "r²SCAN", "program": "dft", "known_error": "In our tests on 21 metals, its reflectance near 633 nm missed the measured one by 4 percentage points in the median, but by 19 to 28 in copper, TiN and AuAl₂, and in an earlier test by 38 in VN."}, "notes": ["The spectrum is that of independent particles, without local fields or spin–orbit coupling. The free electrons' damping isn't calculated, but taken as 0.1 eV. The transitions between bands are smeared by 0.1 eV, and their lifetimes, which would smooth peaks and dips, are left out.", "A reflectance is a flat surface's at normal incidence, and the colour is that of its mirror reflection in daylight. They and ε are means over polarisations. The film is free-standing and has that mean ε, and the sunlight is AM1.5G. The sphere is far smaller than the wavelength, and a value for a range is a mean over photon energy.", "The lowest plasmon is taken as the first energy at which ε₁ rises through zero with an ε₂ under 2, or under 5 if that zero is sharp. The strongest peak of energy loss can lie far higher. Over 8 eV ε₁ often grazes zero, so the plasmon can be many eV wide, and another zero could have counted. Its energy hasn't been tested against measurement."], "structure": {"cell": {"a": 3.245, "b": 4.627, "c": 9.251}, "sites": [["Ta", "2a", 0, 0, 0], ["Ta", "4j", 0.5, 0, 0.2612], ["Mo", "2c", 0.5, 0.5, 0]], "relaxed_in": "r²SCAN", "starting_structure": "a calculated one from the Alexandria database"}, "values": {"unscreened_plasma_energy_of_free_electrons_eV": 6.58, "least_unscreened_plasma_energy_over_polarisations_eV": 5.34, "polarisation_of_plasmon_and_onset": "along a", "lowest_plasmon_eV": 14.52, "interband_onset_eV": null, "reflectance_percent": {"450 nm": 51, "550 nm": 50, "633 nm": 54, "650 nm": 55}, "permittivity_at_633_nm": {"ε1": -1.6, "ε2": 18}, "interband_ε2": {"0.5 eV": 53, "0.75 eV": 51, "1 eV": 32, "1.25 eV": 31, "1.5 eV": 22, "2 eV": 18, "3 eV": 19, "5 eV": 16}, "plasmonic_quality_−ε1/ε2_at_633_nm": 0.09, "colour_CIELAB": {"L*": 77, "a*": 2, "b*": 0, "C*": 2}, "sunlight_absorbed_by_an_opaque_piece_percent": 36, "daylight_through_a_10_nm_film_percent": 24, "width_of_hyperbolic_range_eV": 0.0, "absorption_of_a_small_sphere_in_water_um2_per_um3": {"400 to 700 nm": 13, "700 to 1350 nm": 4.6}, "mean_interband_ε2_from_800_to_2500_nm": 37}, "ground_state": {"method": "r²SCAN", "program": "dft", "energy_above_hull_meV_per_atom": 7, "magnetic_order": "none"}, "notes_on_the_results": {"notes": ["The free electrons' plasma energy is 6.58 eV (7.7 along a, 6.5 along b and 5.3 along c). The plasmon is given for light polarised along a, where the crystal conducts best. That polarisation's ε₁ first rises through zero at 2.06 eV, but with an ε₂ of 18 that is too damped to count as a plasmon. The lowest zero that is sharp, or has little loss, is the plasmon at 14.52 eV.", "For light polarised along a, the ε₂ of the transitions between bands is already over 1 at 0.3 eV, the lowest energy that is looked at, so no onset is given. A clear window, in which it stays under 1 just above the plasmon, is looked for only where the plasmon lies under 5 eV.", "At 633 nm, depending on the polarisation, it reflects 53% along a, 52% along b and 56% along c, a contrast of 4 points.", "The absorption of a small sphere of it in water has no strong, clear peak between 0.5 and 5 eV, but rises to 33 μm² per μm³ by 5 eV. The sphere's plasmon needs ε₁ near −3.5 and a small ε₂.", "From 4.34 eV to 5.17 eV, ε₁ is negative for one polarisation and positive for another, and that is the widest of several such stretches. But to count as hyperbolic it has to be larger in size than ε₂ in both, and no such range is 0.05 eV wide. Within that stretch it comes nearest at 4.64 eV, where ε is −1.2 + 15i along a, 0.01 + 16i along b and 0.87 + 16i along c."]}, "run_times": {"this_property": ["r²SCAN single point with independent-particle optics (4 atoms, 960 k-points, 42 empty bands): 9.9 min on 4 vCPUs (AMD EPYC)."]}}